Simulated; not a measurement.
{"formula": "TiO2", "space_group": "I4_1/amd", "property": "point defect", "of": {"defect": "interstitial Cl"}, "method": {"name": "DD-RSH-CAM supercell at one k-point, with the atoms relaxed from where r²SCAN left them after a search in PBEsol, and corrected for its size, with r²SCAN's changes of energy in a larger supercell of 144 atoms", "program": "VASP 6.6.1, with our DFT code for the band gap and the permittivities, and pydefect 0.10.1 for the correction", "known_error": "This sort of defect wasn't checked systematically, but donors' levels deeper than 0.1 eV were 0.4 eV from measured ones on average, and anion vacancies' 0.2 eV; those tests had no larger supercell and no relaxation in the hybrid. This method failed a later check on impurities of many sorts, though it would have passed without the cases in Ge. It missed 6 of 24 measured levels, and we allowed at most a fifth. With each missed one put at a band edge, it was off by 19% of the gap on average, and a guess of mid-gap by 28%. That leaves out 82 more, which it hadn't settled or hadn't been run for. Of the 17 in hosts other than Ge it missed 3, and was off by 14%, against that guess's 25%."}, "notes": ["Charges from +5 to −1 were calculated, in a supercell of 72 atoms whose images lie 9.6 Å apart. There, at one mean-value k-point, away from Γ, VASP relaxed 27 defect structures with PBEsol, and then, with r²SCAN, the best at each charge that the defect held. A relaxation stops, often at its first step in the second functional, once it is predicted to gain under 4 meV more in the first or 8 meV in the second, and that gain is counted. One that runs out of steps may have up to 50 meV left. The size correction (after Kumagai and Oba) uses a static permittivity of 27 to 57 by axis.", "Each charge's spin was chosen at a k-point that splits degenerate levels, and in PBEsol unless another came close there, so a higher one may be the true one. Only its likeliest places were calculated, so a lower one may have been missed. Only the nearest neighbours are listed, so longer bonds may be left out.", "The remaining notes are on the crystal's structure and ground state.", "The gap in r²SCAN is typically 20 to 30% too narrow, by our tests."], "caution": "Some of these results are doubtful; see the notes after them.", "values": {"host_band_gap_eV": 4.64, "stable_charges": null, "transition_levels": [{"charges": "+5/+3", "above_valence_band_eV": null, "below_conduction_band_eV": null}, {"charges": "+3/+1", "above_valence_band_eV": 2.48, "below_conduction_band_eV": 2.17}, {"charges": "+1/0", "above_valence_band_eV": 2.98, "below_conduction_band_eV": 1.66}, {"charges": "0/-1", "above_valence_band_eV": 3.07, "below_conduction_band_eV": 1.58}], "capture_of_a_carrier": {"charge_before": -1, "captures": "hole", "zero_phonon_line_eV": 3.07, "relaxation_energy_eV": 1.54, "mean_phonon_energy_meV": 55, "huang_rhys_factor": 27.8, "classical_barrier_to_nonradiative_capture_eV": 0.38, "emission_peak_if_radiative_eV": 1.53, "emission_width_at_300_K_eV": 0.77}}, "structure": {"origin_choice": 2, "cell": {"a": 3.778, "c": 9.583}, "sites": [["Ti", "4a", 0, 0.75, 0.125], ["O", "8e", 0, 0.25, 0.0823]], "relaxed_in": "r²SCAN", "starting_structure": "a measured one from the Crystallography Open Database"}, "ground_state": {"method": "r²SCAN", "program": "our DFT code", "energy_above_hull_meV_per_atom": 0, "magnetic_order": "none"}, "notes_on_the_results": {"notes": ["VASP then relaxed the perfect cell and seven of the defect's structures in DD-RSH-CAM, on the same lattice. The perfect cell's atoms moved by up to 0.02 Å, which gained 0.13 eV, and the defect's structures were given the same moves beforehand. The valence-band top is the perfect cell's highest level, moved by r²SCAN's step from its k-point to the true top. The gap of 4.64 eV is DD-RSH-CAM's by our DFT code on r²SCAN's structure, plus the 0.07 eV by which relaxing widened it at the cell's k-point. DD-RSH-CAM's share of exact exchange falls from 100% at short range to 17% at long range, which is the inverse of the crystal's electronic permittivity, and is half way between at 0.3 Å. Where a band edge is made of d levels whose shell isn't full, DD-RSH-CAM's gap can be far too wide: by 1 to 3 eV in the monoxides from MnO to NiO (Liu et al., 2020, J. Phys.: Condens. Matter 32, 015502). In our tests it is 0.7 eV too wide in TiO₂, whose shell is empty, and in LiCoO₂, whose cobalt has no moment, it is 6.5 eV where HSE06 gives 4.2.", "The study in r²SCAN has these doubts. At a charge of +5, but for the move of the valence-band top to HSE06's, holes are bound hardly more deeply than in the perfect crystal, if at all, and may lie on the host. So that charge isn't counted. Whether a charge more positive than +3 is stable isn't known, since that turns on an energy that this method can't give. The hybrid started only from its structures, so a level beside a charge of +5 isn't settled here either.", "With r²SCAN, VASP also relaxed the states that are stable or nearly so in a larger supercell, of 144 atoms whose images lie 12.2 Å apart, and corrected them likewise. That changed their energies by +0.34 eV at +5, +0.14 eV at +4, +0.03 eV at +3, +0.02 eV at +2, 0.00 eV at +1, −0.06 eV at 0 and −0.07 eV at −1. DD-RSH-CAM wasn't run in that cell, and its energies at those charges are given the same changes. A still larger cell might move a level by up to as much again, either way.", "As the Fermi level rises through the gap, the defect's charge seems to go from +5 to +3, then +1, then 0, then −1. (+5/+3) isn't settled, and came out 1.73 eV above the valence-band top and 2.91 eV below the conduction-band bottom. It takes more than one electron at once (negative U), and there the charge +4 lies 0.37 eV higher. (+3/+1) lies 2.48 eV above the valence-band top and 2.17 eV below the conduction-band bottom. It takes more than one electron at once (negative U), and there the charge +2 lies 0.60 eV higher. (+1/0) lies 2.98 eV above the valence-band top and 1.66 eV below the conduction-band bottom. (0/−1) lies 3.07 eV above the valence-band top and 1.58 eV below the conduction-band bottom.", "Counting from the valence-band top, the study from r²SCAN's energies, in HSE06's gap of 3.6 eV, has (+5/+3) at 0.83 eV; (+3/+1) at 1.70 eV; (+1/−1) at 2.21 eV. That puts (+5/+3) 2.81 eV, (+3/+1) 1.94 eV and (+1/−1) 1.42 eV below HSE06's conduction-band bottom. Not all of that study's levels are settled.", "At a charge of −1, it has 2 Ti at 2.34 Å and 5 O at 2.37 to 2.81 Å, and one O atom has moved 0.9 Å away from it. At a charge of 0, with one unpaired electron and 68% of the atoms' spin on one O, it has 3 O at 2.11 to 2.48 Å and 3 Ti at 2.38 to 2.55 Å, and one O atom has moved 0.9 Å away from it. At a charge of +1, it has 1 O at 1.68 Å. At a charge of +3, it has 3 O at 1.60 to 1.83 Å. At a charge of +5, it has 4 O at 1.48 to 1.77 Å, and one O atom has moved 1.0 Å towards it.", "The defect's own relaxation in DD-RSH-CAM gained 0.26 eV at +5, 0.20 eV at +4, 0.26 eV at +3, 0.19 eV at +2, 0.17 eV at +1, 0.06 eV at 0 and 0.08 eV at −1.", "At a charge of −1 the defect can capture a hole from the valence-band top, which frees 3.07 eV. The atoms then move, by 3.1 amu^½ Å in mass-weighted distance, and give 1.54 eV to phonons, so the emission peaks at 1.53 eV. Of that relaxation, 0.30 eV is the correction for the cell's size, mostly for the ions' polarisation beyond it. The motion and its forces are only those within the cell. By the forces that set off that motion, the phonons' mean energy is 55 meV, and so the Huang–Rhys factor is 28. That makes the band 0.69 eV wide at half its height in the cold, and 0.77 eV at 300 K. The two states' parabolas cross 0.38 eV up, which is the classical barrier to capture without light. Any error in DD-RSH-CAM's gap passes into these energies. Stiff modes rule the phonons' mean energy, so the Huang–Rhys factor is a lower bound. This hybrid's light wasn't checked against measurement.", "At a charge of +5 the correction for the cell's size is 2.0 eV. It takes the charge as a point, and hasn't been tested here at so high a charge, so what rests on that state is less sure than usual. The search stops at a charge of +5, though the defect has more electrons to lose. So a level may be missing where the Fermi level is low.", "The charge 0 is stable by only 0.04 eV, which is within this method's error, so it may not be stable at all.", "This defect has no settled list of stable charges in HSE06 or DD-RSH-CAM, so the functionals aren't compared on those, or on whether it has donor or acceptor levels. Of the levels that can be compared, (+3/+1) differs most: r²SCAN, HSE06 and DD-RSH-CAM put it 47%, 52% and 53% of the way up their gaps, and differ by 6% of the gap. Levels that aren't settled in HSE06 or DD-RSH-CAM are left out of this comparison, and the functionals may differ more on those. These results aren't independent: each hybrid starts from r²SCAN's structures and spins and tries no other charge, and r²SCAN takes HSE06's band edges.", "Across a series of dopants between the atoms in this crystal, r²SCAN, HSE06 and DD-RSH-CAM mostly agree on the trend of the levels that all three give as values. Among 14 dopants, 55 pairs of those levels have the same charges and lie at least 5% of the gap apart in some functional, and all three put 48 of these pairs in the same order. That leaves out any level that one of them doesn't settle, on which they may agree less. On whether a dopant can turn positive, negative, both or neither anywhere in the gap, they agree for 9 of the 9 whose stable charges all three give."]}, "run_times": {"this_property": ["Our DFT code, r²SCAN DFPT permittivity and Born charges with their ground state (6 atoms, 200 k-points, further k-points of its own for the field's response): 10 s on 4 vCPUs (AMD EPYC).", "Our DFT code, RPA@r²SCAN dielectric matrix at one q-point with its ground state (6 atoms, 9 k-points, 614 empty bands, 150 eV screening cutoff): 5 s on 4 vCPUs (AMD EPYC).", "Our DFT code, DD-RSH-CAM single point (6 atoms, 147 k-points): 11 s on 16 vCPUs (AMD EPYC).", "Our DFT code, DD-RSH-CAM's screened stand-in single point with band energies (6 atoms, 147 k-points, bands at 5 k-points): 33 s on 16 vCPUs (AMD EPYC).", "Our DFT code, r²SCAN single point (6 atoms, 147 k-points): 3 s on 4 vCPUs (AMD EPYC).", "Our DFT code, HSE06 single point with band energies (6 atoms, 147 k-points, bands at 5 k-points): 23 s on 16 vCPUs (AMD EPYC).", "Our DFT code, r²SCAN single point with band energies (6 atoms, 243 k-points, bands at 4 k-points): 7 s on 4 vCPUs (AMD EPYC).", "Our DFT code, r²SCAN DFPT Γ-point phonons, permittivity and Born charges with their ground state (6 atoms, 200 k-points, further k-points of its own for the field's response): 23 s on 4 vCPUs (Intel Xeon).", "pydefect, finite-size charge corrections, 44 runs: 1 to 3 s each on 4 vCPUs, summing to 94 s.", "Its runs, timed or not, include those on the perfect crystal, and the semilocal search for the defect's structures."]}}